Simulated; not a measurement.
{"formula": "CsI", "space_group": "Pm-3m", "property": "orbital make-up of the electronic states", "method": {"name": "r²SCAN+rVV10, with Löwdin's projections of the states", "program": "our DFT code", "known_error": "In our tests on 61 crystals, our DFT code and VASP agreed within 0.05 eV on a centre and 1 point on a share nine times in ten, but another choice of orbitals often changes a share by 10 to 60% of itself, and typically moves a centre by 0.1 eV, or by 0.3 for an early metal's d and 0.7 for a metal's p."}, "notes": ["Our DFT code projects the states on free atoms' orbitals, made orthogonal by Löwdin's method, and our own script averages over energy, so counts and shares are approximate.", "A shell's centre is the mean energy of the middle 80% of its filled states, over all its element's atoms, and its marks are the means around their 10% and 90% points. Its count includes its share of the bonds, so a formally empty shell has one too.", "Energies are from the valence-band top, and states are counted down to −17 eV. A shell may have gaps between its marks, so its centre is a mean and needn't be a level. Weight in a distant band can pull a mark far out, and the centre too.", "The shares of the highest filled and the lowest empty state are means over any states that are degenerate with them. Those within 0.3 eV can differ, since a flatter band nearby can outweigh that state.", "The empty d shell of Cs isn't projected on, so the other atoms' shares take in part of that weight.", "These states are calculated without spin–orbit coupling, which would split Cs 5p and I 5p.", "The remaining notes are on the crystal's structure and ground state.", "The gap of a halide in r²SCAN+rVV10 is typically 25 to 35% too narrow, by our tests.", "With spin–orbit coupling a gap in r²SCAN+rVV10 is usually too narrow, so it needn't be nearer the real one than the gap without."], "caution": "Some of these results are doubtful; see the notes after them.", "structure": {"cell": {"a": 4.536}, "sites": [["Cs", "1a", 0, 0, 0], ["I", "1b", 0.5, 0.5, 0.5]], "relaxed_in": "r²SCAN+rVV10", "starting_structure": "a measured one from the Crystallography Open Database"}, "values": {"filled_shells": {"Cs 5p": {"electrons_per_atom": 6.0, "centre_eV": -7.34, "lower_mark_eV": -7.5, "upper_mark_eV": -7.2}, "I 5p": {"electrons_per_atom": 5.7, "centre_eV": -0.69, "lower_mark_eV": -1.2, "upper_mark_eV": -0.2}}, "shares_within_0.3_eV_of_the_valence_band_top_percent": {"I 5p": 98, "the rest": 2}, "shares_within_0.3_eV_of_the_conduction_band_bottom_percent": {"the rest": 100}, "shares_of_the_highest_filled_state_percent": {"I 5p": 100}, "shares_of_the_lowest_empty_state_percent": {"the rest": 100}}, "ground_state": {"method": "r²SCAN+rVV10", "program": "our DFT code", "energy_above_hull_meV_per_atom": 0, "magnetic_order": "none"}, "notes_on_the_results": {"notes": ["The highest energy at which Cs 5p holds most of the states is −7.11 eV, and the next band begins 5.50 eV above that.", "The rest of the states lies in shells that aren't named, such as most elements' outer s, or in no orbital, as between the atoms. At the conduction-band bottom it is so large that the named shells are a poor description. Most metals' empty p shells aren't projected on, so their neighbours' counts and shares take in part of that weight.", "The remaining notes are on the crystal's structure and ground state.", "Only estimates put some other structures of this formula higher, so one may still be lower. They rest partly on stored DFT results in our DFT code's r²SCAN, shifted by a fit to the scale of our DFT code's r²SCAN+rVV10, and partly on a structure that a learned potential relaxed, and DFT didn't."]}, "run_times": {"this_property": ["Our DFT code, r²SCAN+rVV10 single point with density of states (2 atoms, 6×6×6 k-mesh, 12×12×12 k-mesh for the density of states): 6 s on 4 vCPUs (AMD EPYC)."]}}